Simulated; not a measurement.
{"series": "Guests making the same hops into vacancies of amorphous Ti₃₈B₂₅N₃₇, in which only the guest changes", "guest": "Be", "host": "amorphous Ti₃₈B₂₅N₃₇", "what": "One Be atom on a site of Ti, hopping into a vacancy of that site's element beside it. A real glass needn't diffuse by vacancies, which can close up, above all when it's warm.", "method": "Plane-wave PAW DFT in our DFT code, in neutral cells at the host's own lattice, with a Gaussian smearing of 0.1 eV and no vibrational terms. r²SCAN relaxed the atoms to about 0.025 eV/Å, and ran climbing-image elastic bands to 0.06, at the one k-point (¼, ¼, ¼) and without the program's default test that a top has only one unstable direction. Its energies are single points with a search for lower electronic states, on a shifted 2×2×2 mesh, with a smooth cutoff centred on 510 eV, and are extrapolated to no smearing. PBEsol and RPBE have the same structures, scaled to the host's volume in that functional, with no relaxation or search of their own, so a very low barrier can come out negative. They start from r²SCAN's state, or for a foreign guest from V to Ni afresh, with a moment on it.", "search": "The learned potential PET-MAD-S 1.6 tried 24 random vacancies, each with up to three of its nearest like atoms. 24 stayed open at both ends of a hop with a barrier, and each took its easiest such hop. r²SCAN ran 12 of them for the host's own atom, and these are among those that it confirmed. So they aren't a fair sample of all its sites, and probably favour that atom over a guest. A guest starts from that atom's band. The potential also relaxed three bowed paths for it, and r²SCAN ran the lowest that went another way, if that was about as low. Other neighbours' hops, and the vacancy's way back round the guest, weren't tried.", "definitions": "The substitution energy is that of exchanging a host atom for the guest, with both elements as reservoirs. It and the binding count from any lower state to which the host relaxed once its atom was put back (host_settled_by_eV). A vacancy's formation energy is against its own element too. The binding is positive where the guest makes the vacancy cheaper to form. The barrier is the path's top over its start. The activation over the host's own atom is the guest's barrier, less that atom's on the same hop and less the binding. An element's reference is its crystal, relaxed in each functional: hexagonal close-packed Be; hexagonal close-packed Ti. A rate is (kT/h) exp(−barrier/kT), with that prefactor assumed, for a guest that is already at the start. It ignores the hop back, and so is no rate of diffusion. Neighbours lie within 0.45 Å of the sum of the two covalent radii. Charges and volumes are Bader's, and are null where the program warned of unstable basins at or beside the guest, and for Be, whose charges proved erratic. Moments are Hirshfeld's, and in a host that is otherwise no magnet a small one on the cell alone may be an artefact. atoms_near lists those within 3.6 Å of the guest, by their x, y and z from it in Å. band is at the one k-point, and gives each image's distance of the guest from its start in Å, and its energy in eV. Of the other bands, an unfinished one was usually stopped as too high, so its top is no saddle, and one to no well ends under 0.05 eV below its top. band's_warnings are the program's own codes. estimated_change_at_a_relaxed_volume_eV comes from the pressures and the bulk modulus, and isn't included in any value.", "lab_check": "This sort of host hasn't been checked. In metallic glasses, changes between guests in the main method's mean activation over the host's own atom missed those in measured activation energies of diffusion by 105% of their size.", "known_errors": "Sites differ, and one guest's barriers in one host scatter by a median 60% of their mean. A missed path leaves a barrier too high. Twice as many bowed paths from another seed moved 48 barriers by a mean of 0.000 eV (0.0% of their mean size). Going from the one k-point to the mesh moved 1309 barriers of voids and vacancies by a mean of 0.05 eV (5% of their mean size), and a 3×3×3 mesh then moved 16 voids' barriers by a mean of 0.02 eV (1% of their mean size). VASP's r²SCAN, on the same structures, differed from 23 barriers by a mean of 0.005 eV (0.5% of their mean size). The test of a top's order left 13 voids' barriers unchanged, 12 of them in metallic glasses. Three more, in trial cells of nitrides, gave no comparison, as the repeat found a lower start. No larger cell was tried.", "the_host": {"cells": "3 periodic cells with no surface, chosen from four or five for a low energy and no strong Bragg peak, though so small a cell can be partly ordered or demixed. Learned potentials quenched them from the melt (NEP89, under 1 GPa, at about 7 and 8 K/ps; PET-MAD-S 1.6 at about 300 K/ps), with springs to keep hot anions from pairing. The learned PET-MAD-S 1.6 annealed each briefly and kept whichever of 400 or more local disturbances, swaps of unlike atoms among them, lowered it, and r²SCAN relaxed it to about zero stress. Such a glass can still settle further, and a deposited film can be more porous, less pure or crystalline.", "atoms_in_a_cell": {"B": 30, "N": 45, "Ti": 45}, "in_r²SCAN_without_spin": {"density_g_cm3": 4.27, "one_cell's_rough_bulk_modulus_GPa": 180, "states_at_the_Fermi_level_per_eV_and_atom": 0.31, "mean_Bader_charges_e": {"B": 0.27, "N": -1.88, "Ti": 1.7}}}, "over_the_hops": {"on_Ti_sites": {"substitution_energy_eV": {"count": 4, "mean": {"r²SCAN": 1.82, "PBEsol": 1.97, "RPBE": 1.6}, "r²SCAN's_range": [1.54, 2.21], "r²SCAN's_standard_error": 0.16, "methods'_agreement_beyond_0.05_eV": {"on_each_member's_sign": {"agree": 4, "disagree": 0}, "on_each_pair's_order": {"agree": 5, "disagree": 0, "too_close_to_tell": 1}}}, "activation_over_the_host's_own_atom_eV": {"count": 2, "mean": {"r²SCAN": -0.78, "PBEsol": -0.75, "RPBE": -0.78}, "r²SCAN's_range": [-1.33, -0.22], "r²SCAN's_standard_error": 0.55, "methods'_agreement_beyond_0.05_eV": {"on_each_member's_sign": {"agree": 2, "disagree": 0}, "on_each_pair's_order": {"agree": 1, "disagree": 0}}}}}, "hops": [{"hop": 1, "cell": 1, "between_sites_of": "Ti", "no_binding": "The guest's places with and without the vacancy are 1.3 Å apart, so the difference between two sites might count as binding.", "substitution_energy_eV": {"r²SCAN": 2.21, "PBEsol": 2.27, "RPBE": 2.05}, "barrier_of_the_host's_own_atom_eV": {"r²SCAN": 1.59, "PBEsol": 1.57, "RPBE": 1.51}, "vacancy's_formation_energy_with_no_guest_eV": {"PBEsol": 3.95, "RPBE": 3.15}, "in_r²SCAN": {"with_no_vacancy": {"distance_from_the_site_Å": 0.6, "neighbours": {"B": {"count": 1, "shortest_Å": 2.18, "mean_Å": 2.18}, "N": {"count": 2, "shortest_Å": 1.66, "mean_Å": 1.69}, "Ti": {"count": 4, "shortest_Å": 2.48, "mean_Å": 2.76}}, "charge_e": null, "moment_μB": 0.0, "cell's_moment_μB": 0.7}, "at_the_start": {"neighbours": {"B": {"count": 1, "shortest_Å": 2.12, "mean_Å": 2.12}, "N": {"count": 2, "shortest_Å": 1.71, "mean_Å": 1.72}, "Ti": {"count": 5, "shortest_Å": 2.44, "mean_Å": 2.64}}, "charge_e": null, "moment_μB": 0.0, "atoms_near": "N -0.59 0.85 1.36; N -0.14 1.41 -1.01; B 0.68 -1.15 -1.65; Ti -1.27 0.13 -2.08; N -0.42 -1.92 1.51; Ti 0.82 2.31 0.40; Ti -1.85 -0.63 1.76; Ti -1.90 2.05 0.12; Ti -0.07 -2.83 -0.14; N 2.51 1.27 0.84; B 3.03 -0.05 1.24; B 0.62 -0.16 -3.21; Ti 2.77 -1.83 -0.58; B 1.26 -2.63 -2.04"}, "at_the_top": {"neighbours": {"B": {"count": 1, "shortest_Å": 1.9, "mean_Å": 1.9}, "N": {"count": 1, "shortest_Å": 1.63, "mean_Å": 1.63}, "Ti": {"count": 3, "shortest_Å": 2.51, "mean_Å": 2.69}}, "charge_e": null, "moment_μB": 0.0, "atoms_near": "N -1.29 0.98 0.12; B -0.44 -1.77 -0.53; N 1.13 0.48 1.87; N 0.29 0.34 -2.20; B -0.64 -0.77 -2.04; Ti -0.49 1.70 1.78; Ti -2.45 -0.47 -0.74; N 2.36 -1.37 -0.62; Ti 1.53 -2.46 0.60; N 2.39 1.60 -0.87; B 1.77 -0.75 2.39; Ti 1.44 -1.54 -2.29; Ti -1.36 1.68 -2.30; N -2.03 0.43 2.62; B 0.02 -3.28 -0.85; Ti 2.44 2.14 1.01"}, "moving_most_across_the_top": "the guest", "at_the_end": {"neighbours": {"N": {"count": 4, "shortest_Å": 1.74, "mean_Å": 1.82}, "Ti": {"count": 6, "shortest_Å": 2.55, "mean_Å": 2.77}}, "charge_e": null, "moment_μB": 0.0, "cell's_moment_μB": 0.3}, "jump_Å": 3.09, "neighbours_left_behind": 6, "other_atoms_that_moved_over_1_Å": [], "band": [[0.0, 0.0], [0.4, 0.21], [1.0, 0.3], [1.4, 0.19], [1.9, 0.44], [2.3, 0.24], [2.6, 0.32], [3.1, 0.11]], "moved_with_spin": false, "rise_in_the_cell's_pressure_from_start_to_top_GPa": 0.29, "estimated_change_at_a_relaxed_volume_eV": {"barrier": 0.01}}}, {"hop": 2, "cell": 2, "between_sites_of": "Ti", "no_binding": "The guest's places with and without the vacancy are 1.6 Å apart, so the difference between two sites might count as binding.", "substitution_energy_eV": {"r²SCAN": 1.59, "PBEsol": 1.78, "RPBE": 1.34}, "barrier_of_the_host's_own_atom_eV": {"r²SCAN": 1.58, "PBEsol": 1.79, "RPBE": 1.52}, "vacancy's_formation_energy_with_no_guest_eV": {"r²SCAN": 2.52, "PBEsol": 2.88, "RPBE": 2.03}, "in_r²SCAN": {"with_no_vacancy": {"distance_from_the_site_Å": 0.9, "neighbours": {"B": {"count": 2, "shortest_Å": 2.16, "mean_Å": 2.19}, "N": {"count": 2, "shortest_Å": 1.64, "mean_Å": 1.64}, "Ti": {"count": 1, "shortest_Å": 2.51, "mean_Å": 2.51}}, "charge_e": null, "moment_μB": 0.0}, "at_the_start": {"neighbours": {"N": {"count": 3, "shortest_Å": 1.7, "mean_Å": 1.74}, "Ti": {"count": 2, "shortest_Å": 2.67, "mean_Å": 2.73}}, "charge_e": null, "moment_μB": 0.0, "atoms_near": "N -0.09 0.90 -1.44; N -0.31 0.40 1.68; N 0.23 -1.69 -0.48; B 1.22 0.49 -2.00; Ti -0.72 -1.24 -2.25; B 0.41 1.56 2.22; Ti -1.26 -1.18 2.17; B 2.73 1.21 0.23; N -2.68 -1.53 0.69; N 2.95 0.18 1.17; B 2.72 0.89 -1.41; N 0.77 2.75 1.44; B 0.47 -2.98 -1.16; B 1.84 2.73 0.42; N 1.18 -0.46 -3.14; N -2.44 -0.19 -2.36; Ti -1.27 -3.18 0.30; Ti 2.35 -1.67 -2.01; Ti 2.17 -0.45 2.80"}, "at_the_top": {"neighbours": {"N": {"count": 2, "shortest_Å": 1.63, "mean_Å": 1.65}, "Ti": {"count": 2, "shortest_Å": 2.83, "mean_Å": 2.86}}, "charge_e": null, "moment_μB": 0.0, "atoms_near": "N 0.04 0.67 -1.49; N -0.26 0.14 1.64; N 0.39 -2.10 -0.61; B 1.33 0.17 -2.03; B 0.52 1.27 2.19; Ti -1.17 -1.51 2.09; Ti -0.62 -1.62 -2.30; N 0.88 2.44 1.38; B 2.85 0.87 0.18; B 1.96 2.39 0.37; N -2.54 -1.84 0.61; B 2.84 0.53 -1.46; N 3.07 -0.17 1.11; N -2.30 -0.52 -2.41; N -3.18 1.23 -0.56; N 1.25 -0.76 -3.18; Ti 1.16 2.58 -2.09; Ti -1.20 1.01 -3.20"}, "moving_most_across_the_top": "the guest", "at_the_end": {"neighbours": {"N": {"count": 3, "shortest_Å": 1.69, "mean_Å": 1.76}}, "charge_e": null, "moment_μB": 0.0}, "jump_Å": 1.66, "neighbours_left_behind": 3, "other_atoms_that_moved_over_1_Å": [], "band": [[0.0, 0.0], [0.4, 0.1], [0.8, -0.1], [1.4, -0.44], [1.5, -0.49], [1.5, -0.35], [1.7, -0.61]], "other_bands'_tops_eV": ["0.10"], "moved_with_spin": false, "rise_in_the_cell's_pressure_from_start_to_top_GPa": 0.08, "estimated_change_at_a_relaxed_volume_eV": {"barrier": 0.0}}}, {"hop": 3, "cell": 2, "between_sites_of": "Ti", "left_the_site": "With no vacancy beside it, the guest slid 1.4 Å off the site.", "substitution_energy_eV": {"r²SCAN": 1.54, "PBEsol": 1.75, "RPBE": 1.3}, "activation_over_the_host's_own_atom_eV": {"r²SCAN": -0.22, "PBEsol": -0.18, "RPBE": -0.26}, "barrier_of_the_host's_own_atom_eV": {"r²SCAN": 0.56, "PBEsol": 0.5, "RPBE": 0.58}, "vacancy's_formation_energy_with_no_guest_eV": {"r²SCAN": 2.94, "PBEsol": 3.47, "RPBE": 2.65}, "in_r²SCAN": {"with_no_vacancy": {"distance_from_the_site_Å": 1.4, "neighbours": {"B": {"count": 2, "shortest_Å": 1.93, "mean_Å": 2.0}, "N": {"count": 3, "shortest_Å": 1.63, "mean_Å": 1.75}, "Ti": {"count": 3, "shortest_Å": 2.54, "mean_Å": 2.64}}, "charge_e": null, "moment_μB": 0.0}, "at_the_start": {"neighbours": {"B": {"count": 2, "shortest_Å": 2.02, "mean_Å": 2.11}, "N": {"count": 2, "shortest_Å": 1.61, "mean_Å": 1.62}, "Ti": {"count": 3, "shortest_Å": 2.78, "mean_Å": 2.85}}, "charge_e": null, "moment_μB": 0.0, "atoms_near": "N 1.45 0.05 0.70; N -1.02 -1.23 -0.30; B -1.96 -0.30 0.39; B 0.19 2.12 -0.53; N -1.54 0.48 1.55; B 2.61 -0.56 -0.05; Ti -2.06 1.84 -0.31; Ti 0.19 1.06 2.57; N 1.10 2.02 -1.71; Ti -2.31 -0.64 -1.79; Ti 2.54 1.80 -0.05; N 0.89 3.08 0.42; N 2.70 -1.37 -1.26; N -2.01 1.34 -2.25; N 0.65 -0.23 -3.26; Ti 2.27 -1.22 2.13; Ti -2.04 -2.56 0.78"}, "at_the_top": {"neighbours": {"N": {"count": 2, "shortest_Å": 1.53, "mean_Å": 1.54}}, "charge_e": null, "moment_μB": 0.0, "atoms_near": "N -1.34 -0.72 -0.19; N 1.18 0.59 0.82; B -2.21 0.27 0.50; B 2.38 0.00 0.09; N -1.86 1.03 1.68; N 2.40 -0.80 -1.12; B -0.10 2.79 -0.39; N 0.79 2.55 -1.55; Ti 2.00 -0.67 2.27; Ti -0.13 1.59 2.67; Ti -2.62 -0.09 -1.69; N 0.36 0.30 -3.12; Ti 1.28 -1.25 -2.65; N 0.21 -2.59 -1.91; Ti -2.38 -2.03 0.91; Ti 2.25 2.37 0.06; N 1.62 -2.41 1.52; Ti -2.36 2.42 -0.20"}, "moving_most_across_the_top": "the guest", "at_the_end": {"neighbours": {"N": {"count": 3, "shortest_Å": 1.64, "mean_Å": 1.78}, "Ti": {"count": 4, "shortest_Å": 2.54, "mean_Å": 2.82}}, "charge_e": null, "moment_μB": 0.0}, "jump_Å": 2.49, "neighbours_left_behind": 6, "other_atoms_that_moved_over_1_Å": [], "band": [[0.0, 0.0], [0.6, 0.19], [1.3, 0.09], [1.6, 0.04], [1.7, -0.06], [2.0, 0.1], [2.5, -0.11]], "other_bands'_tops_eV": ["0.19"], "moved_with_spin": false, "rise_in_the_cell's_pressure_from_start_to_top_GPa": 0.26, "estimated_change_at_a_relaxed_volume_eV": {"barrier": 0.01}}}, {"hop": 4, "cell": 3, "between_sites_of": "Ti", "doubts": ["Some of these results are doubtful; see the notes after them."], "substitution_energy_eV": {"r²SCAN": 1.93, "PBEsol": 2.08, "RPBE": 1.71}, "activation_over_the_host's_own_atom_eV": {"r²SCAN": -1.33, "PBEsol": -1.31, "RPBE": -1.3}, "barrier_of_the_host's_own_atom_eV": {"r²SCAN": 1.06, "PBEsol": 1.11, "RPBE": 1.04}, "vacancy's_formation_energy_with_no_guest_eV": {"PBEsol": 3.96, "RPBE": 3.14}, "in_r²SCAN": {"with_no_vacancy": {"distance_from_the_site_Å": 0.4, "neighbours": {"N": {"count": 4, "shortest_Å": 1.65, "mean_Å": 1.81}, "Ti": {"count": 5, "shortest_Å": 2.62, "mean_Å": 2.81}}, "charge_e": null, "moment_μB": 0.0}, "at_the_start": {"neighbours": {"N": {"count": 4, "shortest_Å": 1.65, "mean_Å": 1.83}, "Ti": {"count": 4, "shortest_Å": 2.63, "mean_Å": 2.86}}, "charge_e": null, "moment_μB": 0.0, "atoms_near": "N -0.69 -0.12 -1.49; N -1.16 0.16 1.34; N 1.43 1.23 -0.06; N 1.50 -1.35 -0.10; B 0.52 2.32 -0.34; B -1.02 -1.11 1.99; Ti 1.02 -1.30 -2.05; Ti -1.51 2.06 1.34; Ti 2.96 -0.06 0.26; Ti 0.62 -2.71 1.04; B -1.33 -0.87 -2.56; N 0.36 2.54 -1.75; N 0.11 3.13 0.83; Ti 1.98 2.24 1.61; B 1.64 -0.44 2.96; Ti -0.70 1.28 -3.14; Ti 2.32 1.67 -2.08; N 2.70 0.34 2.32"}, "at_the_top": {"neighbours": {"B": {"count": 1, "shortest_Å": 2.14, "mean_Å": 2.14}, "N": {"count": 2, "shortest_Å": 1.58, "mean_Å": 1.61}, "Ti": {"count": 3, "shortest_Å": 2.75, "mean_Å": 2.83}}, "charge_e": null, "moment_μB": 0.0, "atoms_near": "N -0.32 0.17 -1.54; N -0.75 0.53 1.35; B -0.56 -0.80 1.90; N 1.99 -0.98 -0.14; Ti 1.53 -0.94 -2.08; N 2.20 1.71 -0.20; Ti 1.13 -2.37 1.00; B -0.85 -0.56 -2.66; B 1.12 2.63 -0.42; Ti -0.99 2.43 1.26; N -0.40 -3.19 -0.06; Ti -2.81 0.25 2.01; Ti 3.46 0.28 0.21; N 0.85 2.84 -1.82; N -3.50 0.15 0.01; Ti -2.84 0.60 -1.99; N 0.66 3.43 0.75; N -2.30 2.66 -0.63; B 0.70 -3.35 -1.03; B 2.12 -0.09 2.90"}, "moving_most_across_the_top": "the guest", "at_the_end": {"neighbours": {"N": {"count": 3, "shortest_Å": 1.6, "mean_Å": 1.66}, "Ti": {"count": 3, "shortest_Å": 2.45, "mean_Å": 2.6}}, "charge_e": null, "moment_μB": 0.0}, "jump_Å": 2.12, "neighbours_left_behind": 5, "other_atoms_that_moved_over_1_Å": [], "band": [[0.0, 0.0], [0.3, 0.05], [0.6, 0.06], [0.9, 0.03], [1.5, -0.02], [1.9, -0.24], [2.1, -0.4]], "other_bands'_tops_eV": ["0.06"], "moved_with_spin": false, "rise_in_the_cell's_pressure_from_start_to_top_GPa": 0.49, "estimated_change_at_a_relaxed_volume_eV": {"barrier": 0.01}}, "notes_on_the_results": {"doubts": ["At the end, the guest lies over 1 Å from its place in the hop of the host's own atom."]}}], "run_times": ["r²SCAN relaxations and elastic bands in our DFT code, for a hop into a vacancy, 4 runs (119 atoms): 24 to 37 s each on one H200.", "searches for lower electronic states, and single points in r²SCAN, PBEsol and RPBE, in our DFT code, 6 runs (119 to 120 atoms): 26 to 88 s each on one H200.", "a search for paths on the learned potential PET-MAD-S 1.6, 4 runs (119 atoms): 517 to 798 s each on 4 vCPUs (AMD EPYC).", "r²SCAN relaxations and elastic bands in our DFT code, for a hop into a vacancy, 4 runs (119 atoms): 28 to 42 s each on one H100.", "searches for lower electronic states, and single points in r²SCAN, PBEsol and RPBE, in our DFT code, 9 runs (119 to 120 atoms): 29 to 99 s each on one H100.", "r²SCAN relaxations in our DFT code, of a guest on the host's site, 4 runs (120 atoms): 144 to 181 s each on 8 vCPUs (AMD EPYC 9755).", "r²SCAN relaxation of an element's crystal in our DFT code, 2 runs (2 atoms): 7 to 12 s each on 8 vCPUs (AMD EPYC).", "PBEsol relaxation of an element's crystal in our DFT code, 2 runs (2 atoms): 6 to 8 s each on 8 vCPUs (AMD EPYC).", "RPBE relaxation of an element's crystal in our DFT code, 2 runs (2 atoms): 6 to 8 s each on 8 vCPUs (AMD EPYC)."]}